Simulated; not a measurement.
{"formula": "BaLa2Rh", "space_group": "R-3m", "property": "relaxed structure and formation energy", "method": {"name": "r²SCAN", "program": "dft", "known_error": "On alloys and other crystals with few anions or none in our tests, it missed measured formation enthalpies by 0.05 eV per atom and volumes by 1.5% on average. Its competing phases and elements may have used any of our builds. Put on one zero, their energies agreed within 0.13 meV per atom in nine of ten, but about one magnetic run in fifty ended in another state."}, "notes": ["A learned potential took the relaxation's first steps, and DFT finished it. No distortion of lower symmetry was looked for, except any that an order of spins or orbitals brings, so the crystal may be unstable against one.", "The hull is built from a list of measured and predicted phases of these elements, in the same method. Most of those were relaxed by a learned potential and then loosely by DFT, which in a few left the potential's cell as it was.", "In our tests the cohesive energies of 22 transition metals missed by 0.4 eV per atom on average, and a compound carries its elements' errors in proportion.", "The states at the Fermi level are averaged over about 0.1 eV.", "The formation energy is relative to bcc Ba, double hcp La and fcc Rh."], "caution": "Some of these results are doubtful; see the notes after them.", "values": {"formation_energy_eV_per_atom": -0.419, "energy_above_hull_meV_per_atom": 43, "cohesive_energy_eV_per_atom": 4.25, "band_gap_eV": 0.0, "states_at_fermi_level_per_eV_per_atom": 0.81, "unenhanced_sommerfeld_coefficient_mJ_per_K2_per_mol_of_atoms": 1.9, "density_g_per_cm3": 5.3, "volume_Å3_per_atom": 40.54, "magnetic_order": "antiferromagnetic", "kind_of_order_is_decided_in_this_method": true, "net_moment_μB_per_formula_unit": 0.0, "dimensions_of_bonding": 3, "is_polar": false, "nearest_neighbours_Å": {"La–Rh": 2.88, "Ba–Ba": 4.25}, "neighbours": {"Ba": "6 Ba at 4.25 Å and 6 La at 4.43 Å [cuboctahedron]", "La": "3 Rh at 2.88 Å, 9 La (3 at 3.88 and 6 at 4.25 Å) and 3 Ba at 4.43 Å", "Rh": "6 La at 2.88 Å [octahedron, angles 85 to 95°]"}, "lowest_mixture_of_other_formulas": [{"formula": "La7Rh3", "space_group": "P6_3mc", "share_of_atoms": 0.417, "formation_energy_eV_per_atom": -0.572, "structure_is_from": "the Materials Project"}, {"formula": "La5Rh3", "space_group": "P-1", "share_of_atoms": 0.333, "formation_energy_eV_per_atom": -0.67, "structure_is_from": "Alexandria"}, {"formula": "Ba", "share_of_atoms": 0.25}], "energy_above_that_mixture_meV_per_atom": 43}, "structure": {"cell": {"a": 4.247, "c": 31.14}, "sites": [["Ba", "3a", 0, 0, 0], ["La", "6c", 0, 0, 0.215], ["Rh", "3b", 0, 0, 0.5]], "relaxed_in": "r²SCAN", "before_relaxation": {"source": "a calculated one from the Alexandria database", "space_group": "R-3m", "cell": {"a": 4.251, "c": 30.596}, "sites": [["Ba", "3a", 0, 0, 0], ["La", "6c", 0, 0, 0.2161], ["Rh", "3b", 0, 0, 0.5]]}}, "notes_on_the_results": {"notes": ["Another structure of this formula, one from Alexandria in space group R3m, lies 18 meV per atom below the crystal. That structure has a formation energy of −0.437 eV per atom and 40.0 Å³ per atom, and is listed with 4 atoms in its primitive cell. On its own mesh of k-points, that structure's gap is zero in r²SCAN.", "DFT often gives a metal weak moments that the real one lacks, so this one's may not be real."]}, "run_times": {"relaxation_and_ground_state": ["The learned potential PET-MAD, first guess at the structure, which DFT may not use (4 atoms): 16 s on 4 vCPUs (AMD EPYC).", "r²SCAN single point, 5 runs: from 9 s (4 atoms, 100 k-points, spin-polarised) to 22 s (8 atoms, 121 k-points, spin-polarised, light settings) on 4 vCPUs, summing to 69 s.", "r²SCAN single point, 2 runs (8 atoms, 196 k-points, spin-polarised, light settings): 40 to 45 s each on 16 vCPUs (AMD EPYC).", "r²SCAN relaxation, 4 runs (spin-polarised): from 34 s (4 atoms, 338 k-points, 6 steps) to 3.6 min (8 atoms, 968 k-points, 4 steps) on 16 vCPUs, summing to 7.5 min.", "r²SCAN single point with band energies (8 atoms, 968 k-points, bands at 88 k-points, spin-polarised): 2.1 min on 16 vCPUs (Intel Xeon).", "Together these used 3.0 vCPU-hours."]}}